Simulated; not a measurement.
{"formula": "CaRhGe", "space_group": "P2_1/c", "property": "plasma frequency and Fermi velocity", "method": {"name": "r²SCAN", "program": "The DFT code and BoltzTraP2 26.3.1", "known_error": "In our tests on 28 metals, its plasma frequencies missed the measured ones by 13% in the median and were mostly too high, most of all in the magnets Fe and FeSn, at 1.7 and 2.6 times the measured."}, "notes": ["BoltzTraP2 interpolated the bands from 1743 irreducible k-points. The sums over the Fermi surface are at 300 K, without spin–orbit coupling. The plasma frequency is Drude's, unscreened. All electrons are taken to have one mean free path λ, which isn't calculated. Correlations that make electrons heavier are left out."], "caution": "The crystal's structure or ground state is in some doubt; see the notes after the results.", "values": {"plasma_frequency_eV": 2.48, "rms_fermi_velocity_1e5_m_per_s": 3.83, "resistivity_times_mean_free_path_1e-16_ohm_m2": 32.6, "lowest_plasma_frequency_eV": 1.8, "highest_plasma_frequency_eV": 2.82, "resistivity_times_mean_free_path_along_best_axis_1e-16_ohm_m2": 26.1, "resistivity_times_mean_free_path_along_worst_axis_1e-16_ohm_m2": 56.4}, "structure": {"cell": {"a": 5.935, "b": 5.714, "c": 7.744, "beta": 114.44}, "sites": [["Ca", "4e", 0.2058, 0.1333, 0.3853], ["Rh", "4e", 0.3963, 0.6063, 0.3069], ["Ge", "4e", 0.228, 0.6329, 0.5397]], "relaxed_in": "r²SCAN", "starting_structure": "a calculated one from the Alexandria database"}, "ground_state": {"method": "r²SCAN", "program": "dft", "energy_above_hull_meV_per_atom": 36, "magnetic_order": "none"}, "notes_on_the_results": {"notes": ["The plasma frequency is 2.82 eV along b, 2.69 at 16° from [10−1] and 1.80 along [101], with a root mean square of 2.48. On their own k-mesh, these sums have 0.32 states per eV and atom at the Fermi level.", "The resistivity times λ is 26.1 × 10⁻¹⁶ Ω m² along b, 27.9 at 19° from a and 56.4 at 19° from the normal to the ab plane, with a harmonic mean of 32.6.", "The remaining notes are on the crystal's structure and ground state.", "Another structure of this formula, one from OQMD in space group P4/nmm, lies 23 meV per atom below the crystal."]}, "run_times": {"this_property": ["r²SCAN single point with band energies, 8 runs (12 atoms, 200 k-points): from 16 s (bands at 102 k-points) to 47 s (bands at 871 k-points) on 16 vCPUs, summing to 4.5 min.", "BoltzTraP2, band interpolation and Boltzmann transport, 4 runs (12 atoms, 5 bands): from 3 s (102 irreducible k-points) to 16 s (1,743 irreducible k-points) on 4 vCPUs (AMD EPYC), summing to 26 s.", "Together these used 73 vCPU-minutes."]}}